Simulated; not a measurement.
{"formula": "Ba3Pb2ThO9", "space_group": "P-3m1", "property": "spin–orbit splittings at the band edges", "method": {"name": "r²SCAN with spin–orbit coupling", "program": "dft", "known_error": "In our tests on 11 semiconductors with no atom heavier than tellurium, r²SCAN's split-off energies were typically 5% under the measured ones (in Carrier and Wei, arXiv:cond-mat/0403409), while its gaps are usually too narrow, and its spin splittings have had only one test against measurement (Sakano et al., arXiv:1205.3005)."}, "notes": ["The bands, and so the gap, were made self-consistent with spin–orbit coupling, with no atom moved.", "The crystal has an inversion, which with time reversal keeps every level twofold, so no band's spins are split.", "The remaining notes are on the crystal's structure and ground state.", "The gap in r²SCAN is typically 20 to 30% too narrow, by our tests."], "values": {"r²SCAN_gap_without_the_coupling_eV": 1.26, "r²SCAN_gap_with_the_coupling_eV": 1.18, "valence_top_at": "K", "conduction_bottom_at": "Γ", "valence_spin_splitting_meV": 0, "valence_spin_splitting_coefficient_α_eV_Å": 0, "conduction_spin_splitting_meV": 0, "conduction_spin_splitting_coefficient_α_eV_Å": 0}, "structure": {"cell": {"a": 6.166, "c": 7.681}, "sites": [["Ba", "1a", 0, 0, 0], ["Ba", "2d", "1/3", "2/3", 0.3013], ["Pb", "2d", "1/3", "2/3", 0.8339], ["Th", "1b", 0, 0, 0.5], ["O", "3e", 0.5, 0, 0], ["O", "6i", 0.1678, 0.8322, 0.6791]], "relaxed_in": "r²SCAN", "starting_structure": "a calculated one from the Alexandria database"}, "ground_state": {"method": "r²SCAN", "program": "dft", "energy_above_hull_meV_per_atom": 36, "magnetic_order": "none"}, "notes_on_the_results": {"notes": ["Without the coupling, neither edge is a threefold level that lies clear of the other bands, so no split-off energy is given."]}, "run_times": {"this_property": ["r²SCAN+SOC single point with band energies (15 atoms, 36 k-points, with a search for the band edges over many further k-points): 22 s on 16 vCPUs (Intel Xeon)."]}}